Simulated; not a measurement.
{"formula": "Ti4RhPd3", "space_group": "P4/mmm", "property": "a calculation that gave no result", "of": {"calculation": "magnetocrystalline anisotropy", "settings": {"functional": "r2SCAN", "self-consistent": false}}, "method": {"name": "magnetocrystalline anisotropy, for the crystal as relaxed in r²SCAN", "program": "dft"}, "notes": ["The remaining notes are on the crystal's structure and ground state.", "r²SCAN can give a metal moments that are too large, or that the real one lacks, and can choose the wrong order."], "structure": {"cell": {"a": 2.859, "c": 14.962}, "sites": [["Ti", "2g", 0, 0, 0.1172], ["Ti", "2g", 0, 0, 0.3733], ["Rh", "1c", 0.5, 0.5, 0], ["Pd", "1d", 0.5, 0.5, 0.5], ["Pd", "2h", 0.5, 0.5, 0.2452]], "relaxed_in": "r²SCAN", "starting_structure": "a calculated one from the Alexandria database"}, "ground_state": {"method": "r²SCAN", "program": "dft", "energy_above_hull_meV_per_atom": 31, "magnetic_order": "antiferromagnetic"}, "notes_on_the_results": {"notes": ["The anisotropy is not settled, since the spins' response to spin–orbit coupling could not be solved."]}, "run_times": {"this_calculation": ["r²SCAN single point with force-theorem magnetic anisotropy, stopped by an error (8 atoms, 507 k-points, spin-polarised): 44 s on 16 vCPUs (AMD EPYC)."]}}